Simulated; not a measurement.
{"formula": "Sr2FeWO6", "space_group": "P-1", "property": "band gap", "method": {"name": "HSE06, without phonons or spin–orbit coupling, but for the values that name the coupling", "program": "dft", "known_error": "In our tests on 44 magnetic insulators of 3d metals, HSE06 missed the measured gap, mostly an edge of absorption, by 0.7 eV on average, and was usually too wide."}, "notes": ["That is with the moments along c, and is only an estimate, since a magnet's band edges may be other states in the two methods.", "The remaining notes are on the crystal's structure and ground state.", "r²SCAN+U can choose the wrong magnetic order, or give one to a crystal that really has none.", "With a U, an order of the d orbitals can distort a crystal far more than it really does."], "caution": "The crystal's structure or ground state is in some doubt; see the notes after the results.", "structure": {"cell": {"a": 5.563, "b": 5.621, "c": 8.093, "alpha": 90.31, "beta": 90.75, "gamma": 90.05}, "sites": [["Sr", "2i", 0.0021, 0.5013, 0.2501], ["Sr", "2i", 0.4978, 0.9963, 0.2497], ["Fe", "1a", 0, 0, 0], ["Fe", "1h", 0.5, 0.5, 0.5], ["W", "1b", 0, 0, 0.5], ["W", "1e", 0.5, 0.5, 0], ["O", "2i", 0.0045, 0.9685, 0.2635], ["O", "2i", 0.2014, 0.7209, 0.5184], ["O", "2i", 0.217, 0.3002, 0.0078], ["O", "2i", 0.2798, 0.1956, 0.491], ["O", "2i", 0.3029, 0.7759, 0.9806], ["O", "2i", 0.493, 0.5313, 0.2364]], "relaxed_in": "r²SCAN+U (U = 2.5 eV on Fe and 3 eV on W)", "starting_structure": "a calculated one from the Materials Project"}, "values": {"band_gap_eV": 2.01, "gap_type": null, "least_direct_gap_eV": null, "band_gap_with_spin_orbit_eV": 1.97, "sizes_of_the_largest_moments_within_atomic_spheres_μB": {"Fe": 3.49}}, "measured": ["Measured on Sr2FeWO6 (P21/c): ordered moment 3.86 μB (for Fe, 10 K, neutron powder diffraction)."], "ground_state": {"method": "r²SCAN+U", "program": "dft", "energy_above_hull_meV_per_atom": 0, "band_gap_eV": 1.66, "band_gap_with_spin_orbit_eV": 1.63, "magnetic_order": "antiferromagnetic"}, "notes_on_the_results": {"notes": ["Whether the gap is direct is left open, since the calculated cell, of 40 atoms, is nearly 2 copies of a smaller one, whose bands it folds together.", "The gap with spin–orbit coupling is HSE06's, less the 0.04 eV that the coupling takes from the gap in r²SCAN+U on this structure.", "The remaining notes are on the crystal's structure and ground state.", "The crystal's relaxation began in space group C2/m with 20 atoms in the primitive cell, and didn't keep that symmetry.", "The lowest calculated mixture of competing phases rests on the fitted energy of Fe, with which that metal's compounds are usually off by 0.1 eV for each of its atoms, and seldom by over 0.3. Alloys and other metal-rich compounds of Fe are left out in r²SCAN+U, and one of them might lower the mixture."]}, "run_times": {"this_property": ["HSE06 single point with band energies, 2 runs (40 atoms, 18 k-points, bands at 10 k-points, spin-polarised): 3.1 to 3.6 min each on 32 vCPUs (Intel Xeon).", "PBEsol+U single point, 2 runs (40 atoms, 8 k-points, spin-polarised): 56 to 96 s each on 4 vCPUs (Intel Xeon).", "PBEsol+U search for the lowest filling of the orbitals (40 atoms, 8 k-points, spin-polarised, light settings): 3.9 min on 4 vCPUs (Intel Xeon).", "Together these used 4.0 vCPU-hours."]}}